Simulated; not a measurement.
{"formula": "ScZrNi", "space_group": "Cm", "property": "orbital make-up of the electronic states", "method": {"name": "r²SCAN, with Löwdin's projections of the states", "program": "our DFT code", "known_error": "In our tests on 61 crystals, our DFT code and VASP agreed within 0.05 eV on a centre and 1 point on a share nine times in ten, but another choice of orbitals often changes a share by 10 to 60% of itself, and typically moves a centre by 0.1 eV, or by 0.3 for an early metal's d and 0.7 for a metal's p."}, "notes": ["Our DFT code projects the states on free atoms' orbitals, made orthogonal by Löwdin's method, and our own script averages over energy, so counts and shares are approximate.", "A shell's centre is the mean energy of the middle 80% of its filled states, over all its element's atoms, and its marks are the means around their 10% and 90% points. Its count includes its share of the bonds, so a formally empty shell has one too.", "Energies are from the Fermi level, and states are counted down to −12 eV, or −17 for Sc 3d and Zr 4d. A shell may have gaps between its marks, so its centre is a mean and needn't be a level. Weight in a distant band can pull a mark far out, and the centre too.", "Densities of states are of both spins, and are converged to about 5%, except beside narrow peaks and in dips. Those at the Fermi level are averaged over about 0.1 eV, so beside a steep edge they take in its tail.", "The rest of the states lies in shells that aren't named, such as most elements' outer s, or in no orbital, as between the atoms. Most metals' empty p shells aren't projected on, so their neighbours' counts and shares take in part of that weight.", "The d shell of Sc is wide enough to take in part of the neighbours' states, so its weight in the filled states and at the Fermi level can be too high."], "caution": "The crystal's structure or ground state is in some doubt; see the notes after the results.", "structure": {"cell": {"a": 11.31, "b": 3.319, "c": 7.419, "beta": 124.89}, "sites": [["Sc", "2a", 0, 0, 0], ["Sc", "2a", 0.4349, 0, 0.317], ["Zr", "2a", 0.1838, 0, 0.7636], ["Zr", "2a", 0.7559, 0, 0.4567], ["Ni", "2a", 0.4608, 0, 0.7004], ["Ni", "2a", 0.7204, 0, 0.062]], "relaxed_in": "r²SCAN", "starting_structure": "a calculated one from the Alexandria database"}, "values": {"filled_shells": {"Sc 3d": {"electrons_per_atom": 1.8, "centre_eV": -1.62, "lower_mark_eV": -3.3, "upper_mark_eV": -0.3}, "Zr 4d": {"electrons_per_atom": 3.2, "centre_eV": -1.76, "lower_mark_eV": -3.5, "upper_mark_eV": -0.3}, "Ni 3d": {"electrons_per_atom": 8.8, "centre_eV": -2.41, "lower_mark_eV": -3.2, "upper_mark_eV": -1.4}}, "states_at_the_fermi_level_per_eV_per_atom": 0.78, "mean_states_per_eV_per_atom_in_ranges_from_the_fermi_level": {"−1.5 to 0 eV": 0.88, "−0.3 to 0 eV": 0.88, "0 to 0.3 eV": 0.8, "0 to 1.5 eV": 1.13}, "shares_at_the_fermi_level_percent": {"Zr 4d": 41, "Sc 3d": 26, "Ni 3d": 15, "the rest": 18}, "states_at_the_fermi_level_per_eV_per_atom_of_its_element": {"Sc 3d": 0.61, "Zr 4d": 0.96, "Ni 3d": 0.35}}, "ground_state": {"method": "r²SCAN", "program": "our DFT code", "energy_above_hull_meV_per_atom": 70, "magnetic_order": "ferromagnetic", "kind_of_order_is_decided_in_this_method": false}, "notes_on_the_results": {"notes": ["Within 1.5 eV of the Fermi level the density of states, per eV and atom and averaged over about 0.1 eV, is highest (1.37) at the upper end of that range. Within 1.5 eV of the Fermi level it is lowest (0.70) at +0.10 eV.", "The remaining notes are on the crystal's structure and ground state.", "The crystal lies 70 meV per atom above another structure of this formula, one built by analogy with a form of ScNiSn, in space group Pnma.", "The magnetic order is undecided, since a rougher run with opposed spins, which are slight within the atomic spheres, ended near or below parallel spins and wasn't followed up. DFT often gives a metal weak moments that the real one lacks, so this one's may not be real."]}, "run_times": {"this_property": ["Our DFT code, r²SCAN single point with density of states (6 atoms, 12×12×12 k-mesh, 22×22×22 k-mesh for the density of states, spin-polarised): 5.3 min on 16 vCPUs (AMD EPYC)."]}}